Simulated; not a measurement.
{"material": "amorphous Ba₃₀Si₃₀Zr₂₂La₁₈ oxide", "nominal_atomic_percent": {"Ba": 11.49, "La": 6.9, "O": 61.69, "Si": 11.49, "Zr": 8.43}, "how_its_cells_were_made": "The learned potential PET-MAD-S 1.6 cooled 6 melts of about 100 atoms (starting temperature 4100 to 4300 K) at 90 to 96 K/ps, with its pressure corrected to DFT's, to 45% of their starting temperature, and then to 300 K in a few ps. VASP, in r²SCAN+rVV10 without spin, then relaxed each glass's atoms and volume at 0 K. Springs kept the hot anions from pairing. So fast a quench leaves more disorder than a real glass has, and the composition may really crystallise or unmix.", "cells": 6, "density": {"method": "The volume that VASP's r²SCAN+rVV10 gave after the learned potential's quench.", "known_error": "It was 4% from the measured density (root mean square) in 45 oxide glasses and dense films.", "g_per_cm3": 4.84}, "thermal_conductivity": {"method": "Calculated by the harmonic theory of Allen and Feldman, in r²SCAN+rVV10 without spin, by our plane-wave PAW DFT code. That relaxed each cell's atoms again at its volume, to 0.003 eV/Å, and found its force constants by perturbation theory, at 500 eV and Γ. They were interpolated to 4×4×4 wavevectors, with the long-ranged forces of the Born charges. A mode's diffusivity sums its couplings to the others by the heat flux, and we gave that sum's delta function a Gaussian's standard deviation of 0.95 to 1.1 meV, which is four spacings of the lower half of the modes. The modes have Bose–Einstein statistics, and the structure is frozen at every temperature. Anharmonicity, the long free paths of sound waves, any electrons' heat and a film's interfaces are left out.", "known_error": "It usually reads low, and it failed its check on films. For about 55 bulk oxide glasses at room temperature, it gave a median 0.8 of the measured value, and 0.65 to 1.1 for eight in ten. About a quarter of those were measured as diffusivities, which we multiplied by our own heat capacities. For 19 oxide and nitride films the median was 0.8 too, but that range was 0.5 to 1.6, and it predicted the changes between one laboratory's films no better than assuming none. In–Zn and In–Ga–Zn oxides read 0.45 to 0.75, and no oxide of Hf or Zr could be checked. Other temperatures are nearly unchecked, and the cold values can be much lower still, as Si₃N₄'s was at 100 K.", "numerical_tests": "In tests on three to fourteen oxide cells each, other k-points, a higher cutoff or HSE06 moved the value at 300 K by under 2%. Twice the atoms moved Al₂O₃'s by 2%, and SiO₂'s by −1 ± 8%. VASP's force constants, with our own sum, agreed within 3% in two cells.", "cautions": ["Some of these results are doubtful; see the notes after them."], "at_300_k_w_per_m_k": 0.538, "its_standard_error_over_the_cells": 0.009, "by_cell_at_300_k_w_per_m_k": {"1": 0.556, "2": 0.53, "3": 0.526, "4": 0.57, "5": 0.511, "6": 0.535}, "thermal_diffusivity_at_300_k_mm2_per_s": 0.276, "by_temperature_w_per_m_k": {"100 K": 0.322, "150 K": 0.409, "200 K": 0.468, "250 K": 0.509, "300 K": 0.538, "400 K": 0.575, "500 K": 0.597, "600 K": 0.61}, "notes_on_the_results": {"cautions": ["In cell 4, some interpolated modes away from Γ are imaginary, and are left out."]}}, "minimum_thermal_conductivity": {"method": "Cahill and Pohl's formula, for comparison, with the speeds of sound from Voigt's averages of VASP's r²SCAN+rVV10 elastic constants. For those a learned potential proposed how the ions follow a strain.", "known_error": "For about 75 oxides and nitrides, the value at 300 K was a median 1.0 times the measured one, and 0.7 to 1.6 for eight in ten. Such cells' Young's moduli average about a fifth under the measured ones, so the speeds are probably a tenth low.", "longitudinal_and_transverse_speeds_km_per_s": [4.51, 2.27], "at_300_k_w_per_m_k": 0.74, "at_high_temperature_w_per_m_k": 0.8}, "thermodynamics": {"method": "Our harmonic sums over the same r²SCAN+rVV10 modes of our DFT code, at constant volume.", "known_error": "They weren't checked against measurements. They leave out anharmonicity, expansion, the glass transition and the configurational entropy.", "heat_capacity_j_per_g_k": {"100 K": 0.195, "150 K": 0.271, "200 K": 0.328, "250 K": 0.371, "300 K": 0.404, "400 K": 0.448, "500 K": 0.475, "600 K": 0.492}, "vibrational_entropy_at_300_k_j_per_k_and_mole_of_atoms": 22.2, "zero_point_energy_mev_per_atom": 69.9}, "vibrations": {"method": "Our sums over the same harmonic r²SCAN+rVV10 modes and Allen–Feldman diffusivities of our DFT code, with the cells pooled. A participation ratio is 1 where all atoms share a mode's energy equally.", "known_error": "They weren't checked against measurements. In four cells of various glasses, VASP's wavenumbers agreed within about 5 cm⁻¹ (root mean square). So small a cell describes the lowest band poorly, and overstates a localised mode's participation ratio.", "columns": ["per cent of the modes", "their mean diffusivity in mm²/s", "per cent of the conductivity at 300 K", "their mean participation ratio at Γ", "per cent of the infrared intensity at Γ, by the Born charges of every cell"], "by_wavenumber_per_cm": {"0 to 100": [14.3, 0.47, 32.4, 0.19, 1.6], "100 to 200": [19.7, 0.294, 27.1, 0.36, 8.5], "200 to 300": [15.6, 0.209, 14.1, 0.35, 13.1], "300 to 400": [12.1, 0.23, 10.8, 0.29, 12.6], "400 to 500": [11.1, 0.193, 7.1, 0.29, 13.7], "500 to 600": [8.6, 0.235, 5.7, 0.27, 11.8], "600 to 700": [3.3, 0.134, 1.1, 0.11, 4.3], "700 to 800": [1.9, 0.059, 0.2, 0.07, 2.8], "800 to 900": [4.7, 0.065, 0.4, 0.09, 10.4], "900 to 1000": [6.8, 0.132, 1.0, 0.12, 15.8], "1000 to 1100": [1.8, 0.119, 0.2, 0.06, 5.2], "1100 to 1200": [0.1, 0.086, 0.0, 0.02, 0.2]}}, "dielectric_response": {"method": "Perturbation theory in r²SCAN+rVV10 by our DFT code, on a shifted 2×2×2 mesh, with the ions' part from the harmonic modes at Γ. One soft mode can dominate that part in a cell, so these are medians over every cell.", "known_error": "These weren't themselves checked against measurements. In 356 oxide cells both constants were a median 2% above those of a method in VASP, whose static constant erred by about 25% against measured oxides. That one was 1.6 to 1.8 times too high for five of nine films with much La or Zr, and only 0.4 to 0.6 of the four highest measured constants, those of Nb₂O₅, SrTa₂O₆, LaLuO₃ and a bismuth borate.", "electronic_dielectric_constant": 3.35, "static_dielectric_constant": 15.3, "mean_born_charges_e": {"Ba": 2.73, "La": 3.97, "O": -2.17, "Si": 3.13, "Zr": 4.57}}, "run_times": ["r²SCAN+rVV10 relaxation, perturbation theory with a field and Allen–Feldman sums in our DFT code, 6 runs (97 to 104 atoms): 592 to 940 s each on 16 vCPUs (AMD EPYC, Intel Xeon)."]}